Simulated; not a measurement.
{"formula": "Tl4NpO5", "space_group": "I4/m", "property": "relaxed structure and formation energy", "method": {"name": "r²SCAN+U (U = 1 eV on Np)", "program": "dft", "known_error": "On 18 oxides and halides of Np and Pu in our tests, each left out of the fit of its elements' energies, it missed measured formation enthalpies by 0.04 eV per atom on average, but, partly against estimated enthalpies, it put some halides 0.05 to 0.27 too low."}, "notes": ["A learned potential took the relaxation's first steps, and DFT finished it. No distortion of lower symmetry was looked for, except any that an order of spins or orbitals brings, so the crystal may be unstable against one.", "The values with spin–orbit coupling rest on a further run, with no atom moved and the spins started along c. All the others leave it out.", "The hull is built from a list of measured and predicted phases of these elements, in the same method. Most of those were relaxed by a learned potential and then loosely by DFT, which in a few left the potential's cell as it was.", "The energies of the metals with a U, and of O₂, F₂ and Cl₂, each have a shift that is fitted to measured formation enthalpies.", "A label such as O1 counts that element's sites, in the structure's order.", "The formation energy is relative to hcp Tl, Np's fitted energy and O₂'s fitted energy.", "Our list of phases has no other structure of this formula, so none was compared.", "The moments on neptunium are the spins alone, without the orbital moment, which opposes the spin and is usually as large or larger. The real moments on neptunium, and their order, may be quite different, or they may vanish.", "Neptunium has no stable isotope, so this crystal is radioactive.", "Its gap is called direct or indirect in the zone of the magnetic cell, which is twice as large as the crystal's primitive cell and folds its bands.", "The formation energy isn't corrected for spin–orbit coupling.", "In our tests on NpO₂ and PuO₂, the gap in r²SCAN+U was 0.9 to 1.4 eV too narrow (against the measured gaps in McCleskey et al., J. Appl. Phys. 113, 013515, 2013).", "With spin–orbit coupling a gap in r²SCAN+U is usually too narrow, so it needn't be nearer the real one than the gap without.", "r²SCAN+U can choose the wrong magnetic order, or give one to a crystal that really has none."], "caution": "Some of these results are doubtful; see the notes after them.", "values": {"formation_energy_eV_per_atom": -1.7, "energy_above_hull_meV_per_atom": 0, "band_gap_eV": 1.84, "gap_is_direct": true, "least_direct_gap_eV": 1.84, "density_g_per_cm3": 9.7, "volume_Å3_per_atom": 19.43, "magnetic_order": "antiferromagnetic", "kind_of_order_is_decided_in_this_method": true, "net_moment_μB_per_formula_unit": 0.0, "band_gap_with_spin_orbit_eV": 1.45, "dimensions_of_bonding": 3, "is_polar": false, "nearest_neighbours_Å": {"Np–O": 2.03, "Tl–O": 2.53}, "neighbours": {"Tl": "4 O (1 at 2.53, 2 at 2.62 and 1 at 2.97 Å) [TlO₄, all to one side, with angles of 64, 83, 113 and 115°; 2 more O at 3.54 Å]", "Np": "6 O (4 at 2.03 and 2 at 2.19 Å) [NpO₆ octahedron]", "O1": "2 Np at 2.19 Å (180° apart) and 4 Tl at 2.97 Å", "O2": "1 Np at 2.03 Å and 3 Tl (1 at 2.53 and 2 at 2.62 Å)"}, "shortest_distances_of_other_pairs_Å": {"Tl–Tl": 3.63, "Tl–Np": 3.69}, "lowest_mixture_of_other_formulas": [{"formula": "Tl2NpO4", "space_group": "I4/mmm", "share_of_atoms": 0.7, "formation_energy_eV_per_atom": -2.077, "structure_is_by_analogy": true}, {"formula": "Tl2O", "space_group": "R-3m", "share_of_atoms": 0.3, "formation_energy_eV_per_atom": -0.713, "structure_is_from": "the Materials Project"}], "energy_above_that_mixture_meV_per_atom": -32}, "structure": {"cell": {"a": 9.418, "c": 4.381}, "sites": [["Tl", "8h", 0.1977, 0.4102, 0], ["Np", "2a", 0, 0, 0], ["O", "2b", 0, 0, 0.5], ["O", "8h", 0.1446, 0.8405, 0]], "relaxed_in": "r²SCAN+U (U = 1 eV on Np)", "before_relaxation": {"source": "a calculated one, made by putting other elements into a structure from the Materials Project or the Crystallography Open Database and relaxing it with the learned potential PET-OMat", "space_group": "I4/m", "cell": {"a": 9.707, "c": 4.354}, "sites": [["Tl", "8h", 0.2001, 0.406, 0], ["Np", "2a", 0, 0, 0], ["O", "2b", 0, 0, 0.5], ["O", "8h", 0.1433, 0.8453, 0]]}}, "notes_on_the_results": {"notes": ["Through its 4 O, Tl shares edges with 2 Tl and 2 Np, and corners with 5 Tl (Tl–O–Tl 90 to 180°) and 1 Np. Through its 6 O, Np shares edges with 8 Tl, and corners with 4 Tl and 2 Np (Np–O–Np 180°).", "The relaxed crystal is itself among the listed phases, one from Alexandria.", "Occupations of the f shells' natural orbitals, out of 1 for each spin, with U = 1 eV on Np: Np, majority 0.99, 0.42 × 2, 0.27, 0.15, 0.13 × 2 and minority 0.30 × 2, 0.19, 0.14, 0.12 × 2, 0.00. These 5f orbitals are found without spin–orbit coupling, which would mix them, so the real states are combinations of them.", "The electrons with a U may settle in several states, and this is the lowest that a search found in this cell."]}, "run_times": {"relaxation_and_ground_state": ["r²SCAN+U single point, 10 runs: from 6 s (10 atoms, 48 k-points, light settings) to 71 s (20 atoms, 18 k-points, spin-polarised, light settings) on 4 vCPUs, summing to 4.9 min.", "r²SCAN+U single point, 3 runs (spin-polarised): from 18 s (10 atoms, 48 k-points) to 25 s (20 atoms, 96 k-points) on 16 vCPUs, summing to 63 s.", "r²SCAN+U search for the lowest filling of the orbitals, 2 runs (spin-polarised, light settings): 33 s (20 atoms, 8 k-points) and 3.2 min (10 atoms, 24 k-points) on 4 vCPUs (Intel Xeon).", "r²SCAN+U relaxation (10 atoms, 48 k-points, spin-polarised, 12 steps): 3.1 min on 4 vCPUs (Intel Xeon).", "r²SCAN+U single point with band energies, 3 runs (20 atoms, spin-polarised): from 28 s (18 k-points, bands at 10 k-points) to 1.8 min (96 k-points, bands at 104 k-points) on 16 vCPUs (Intel Xeon), summing to 3.0 min.", "r²SCAN+U+SOC single point with band energies, 2 runs (20 atoms, 18 k-points): 94 s (bands at 10 k-points) and 61 min (with a search for the band edges over many further k-points) on 16 vCPUs.", "Together these used 18 vCPU-hours."]}}